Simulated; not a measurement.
{"formula": "Bi2TeSe2", "space_group": "R-3m", "property": "Bader charges", "method": {"name": "r²SCAN+rVV10, with Bader's analysis of the density", "program": "our DFT code", "known_error": "In our tests on over 100 crystals, our DFT code's and VASP's mean charges of an element differed by 0.01 e in the median, and by about 0.3 e at most, in perchlorates, where our DFT code's match a calculation with all the electrons."}, "notes": ["A Bader charge is not an oxidation state: in a salt it's usually smaller, and in an alloy it also counts how the atoms share the space.", "Our own script averages the atoms' charges, and gives any maximum of the density on a bond between two like atoms of a non-metal or metalloid to those atoms.", "The values leave out spin–orbit coupling.", "The remaining notes are on the crystal's structure and ground state.", "The ground state's two gaps alone don't show whether spin–orbit coupling has inverted the bands.", "Without spin–orbit coupling, the gap in r²SCAN+rVV10 of a compound of Pb, Bi or Po can be far wider than the real one, as it is in PbTe and Bi₂Te₃.", "With spin–orbit coupling a gap in r²SCAN+rVV10 is usually too narrow, unless the bands are inverted, so it needn't be nearer the real one than the gap without."], "caution": "The crystal's structure or ground state is in some doubt; see the notes after the results.", "values": {"mean_charges_e": {"Bi": 1.0, "Te": -0.69, "Se": -0.65}, "mean_basin_volumes_Å3": {"Bi": 25.3, "Te": 36.6, "Se": 33.7}}, "structure": {"cell": {"a": 4.235, "c": 29.878}, "sites": [["Bi", "6c", 0, 0, 0.4043], ["Te", "3a", 0, 0, 0], ["Se", "6c", 0, 0, 0.2122]], "relaxed_in": "r²SCAN+rVV10", "starting_structure": "a calculated one from the Materials Project"}, "ground_state": {"method": "r²SCAN+rVV10", "program": "our DFT code", "energy_above_hull_meV_per_atom": 41, "magnetic_order": "none"}, "notes_on_the_results": {"notes": ["The remaining notes are on the crystal's structure and ground state.", "Another structure of this formula, one from the Materials Project in space group R3m, lies 40 meV per atom below the crystal."]}, "run_times": {"this_property": ["Our DFT code, r²SCAN+rVV10 single point with Bader charges (5 atoms, 338 k-points): 9 s on 4 vCPUs (AMD EPYC)."]}}